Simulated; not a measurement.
{"formula": "BeAs2", "space_group": "C2/c", "property": "point defect", "of": {"defect": "Sn on As's site", "site": ["As", "8f", 0.2381, 0.3122, 0.2504]}, "method": {"name": "r²SCAN supercell at one k-point, searched from several starting structures in PBEsol, corrected for its size, and set against HSE06's band edges", "program": "VASP 6.6.1, with our DFT code for the band edges and the permittivity, and pydefect 0.10.1 for the correction", "known_error": "Twenty-four acceptors' levels were 0.26 eV from measured ones on average, and mostly too deep; formation energies were 0.5 eV off for Schottky and Frenkel pairs, nearly all in halides, and a like calculation of neutral oxygen vacancies was 0.8 eV off."}, "notes": ["Charges from +1 to −1 were calculated, in a supercell of 48 atoms whose images lie 9.9 Å apart. There, at one mean-value k-point, away from Γ, VASP relaxed ten defect structures with PBEsol, and then, with r²SCAN, the best at each charge that the defect held. A relaxation stops, often at its first step in the second functional, once it is predicted to gain under 4 meV more in the first or 8 meV in the second, and that gain is counted. One that runs out of steps may have up to 50 meV left. The size correction (after Kumagai and Oba) uses a static permittivity of 11.5 to 12.0 by axis. Of three sites it is on the one that is lowest at a charge of −1, by 0.11 and 0.45 eV in PBEsol. Its other charges were started only there, and on another site its levels may differ. Of the five sites that As has, only three were calculated.", "Only the nearest neighbours are listed, so longer bonds may be left out."], "values": {"host_band_gap_eV": 1.01, "stable_charges": [0, -1], "transition_levels": [{"charges": "0/-1", "above_valence_band_eV": 0.03, "below_conduction_band_eV": 0.98, "kind": "shallow acceptor"}], "formation_energy_with_fermi_level_at_valence_band_top_eV": {"0": 1.61, "-1": 1.64}, "formation_energy_with_fermi_level_in_mid_gap_eV": 1.14, "growth_for_these_energies": {"favours_the_defect": "most", "chemical_potentials_from_elements_at_0_K_eV": {"Sn": -0.29, "As": -0.31}, "in_equilibrium_with": ["solid Be₃As₂ from our own calculations", "solid BeSnAs₂ from the Materials Project"]}}, "structure": {"cell": {"a": 10.694, "b": 10.692, "c": 8.369, "beta": 108.61}, "sites": [["Be", "8f", 0.0826, 0.1862, 0.0755], ["Be", "8f", 0.17, 0.4389, 0.4242], ["As", "4e", 0, 0.0746, 0.25], ["As", "4e", 0, 0.5503, 0.25], ["As", "8f", 0.0798, 0.3125, 0.5705], ["As", "8f", 0.1691, 0.0627, 0.9273], ["As", "8f", 0.2381, 0.3122, 0.2504]], "relaxed_in": "r²SCAN", "starting_structure": "a guess, made by putting other elements into another crystal's structure, and relaxing or resizing it with learned potentials"}, "ground_state": {"method": "r²SCAN", "program": "our DFT code", "energy_above_hull_meV_per_atom": 0, "magnetic_order": "none"}, "notes_on_the_results": {"notes": ["Aligned by the mean electrostatic potential, HSE06's valence-band top lies 0.23 eV below r²SCAN's, and its conduction-band bottom 0.16 eV above r²SCAN's, whose gap is 0.63 eV with the supercell's settings. Unless it is said below, a deep level stays put while those edges move, so its depth changes by that edge's shift.", "The level (0/−1) is shallow: no deeper state of its hole was found by a search that began in PBEsol, and a hydrogen-like model with a calculated band mass of 0.3 free-electron masses binds it by roughly 0.029 eV.", "At a charge of −1, it has 2 Be at 2.41 Å and 2 As at 2.59 Å, where As had 2 Be at 2.27 Å and 2 As at 2.44 Å.", "The remaining notes are on the crystal's structure and ground state.", "At its size, the gap in r²SCAN is typically 20 to 40% too narrow, by our tests, and can be under half the real one."]}, "run_times": {"this_property": ["Our DFT code, r²SCAN single point (24 atoms, 18 k-points): 17 s on 4 vCPUs (AMD EPYC).", "Our DFT code, HSE06 single point with band energies, 2 runs (24 atoms, 45 k-points): 4.1 min (bands at 2 k-points) and 4.5 min (bands at 1 k-point) on 32 vCPUs (AMD EPYC).", "Our DFT code, r²SCAN single point with band energies (24 atoms, 45 k-points, bands at 4 k-points): 12 s on 16 vCPUs (AMD EPYC).", "Our DFT code, r²SCAN DFPT Γ-point phonons, permittivity and Born charges with their ground state (24 atoms, 100 k-points, further k-points of its own for the field's response): 5.8 min on 16 vCPUs (AMD EPYC).", "pydefect, finite-size charge corrections, 9 runs: 2 s each on 4 vCPUs (Intel Xeon), summing to 18 s.", "Its runs, timed or not, include those on the perfect crystal, and any on an element, but not those behind its hull of competing phases."]}}